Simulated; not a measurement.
{"formula": "SrAs", "space_group": "Immm", "property": "band gap", "method": {"name": "HSE06, without phonons or spin–orbit coupling, but for the values that name the coupling", "program": "our DFT code", "known_error": "In our tests on 27 semiconductors to which it gave under 1 eV, HSE06 missed the measured gap by 0.2 eV on average."}, "notes": ["HSE06's band edges were sought on its k-mesh, at points where the ground state's bands lie at or near their edges, and where its own levels pointed to a narrower gap. So a place that symmetry doesn't fix is usually taken from those bands, and is only rough.", "Coordinates of k are in the reciprocal axes of the conventional cell."], "values": {"band_gap_eV": 0.39, "gap_type": "indirect", "valence_top_at": "zone-boundary point k = (0, 0, 1)", "conduction_bottom_at": "near k = (0, 0.5, 0)", "least_direct_gap_eV": 1.18, "least_direct_gap_at": "zone-boundary point k = (0, 0, 1)", "band_gap_with_spin_orbit_eV": 0.39}, "structure": {"cell": {"a": 4.624, "b": 6.774, "c": 8.25}, "sites": [["Sr", "4i", 0, 0, 0.2771], ["As", "4g", 0, 0.3164, 0]], "relaxed_in": "r²SCAN+rVV10", "starting_structure": "a calculated one from the Alexandria database"}, "ground_state": {"method": "r²SCAN+rVV10", "program": "our DFT code", "energy_above_hull_meV_per_atom": 92, "band_gap_eV": 0.06, "magnetic_order": "none"}, "repeats": [{"of": "relaxation and ground state", "report": ["VASP relaxed SrAs again in r²SCAN+rVV10, from our DFT code's structure but with its own starting spins, with VASP's own PAW files and energies of the elements. Our DFT code's values are in brackets.", "It has space group Immm, with a = 4.622 Å (4.624 Å), b = 6.778 Å (6.774 Å), c = 8.249 Å (8.250 Å), and no atom shifted by more than 0.001 Å within the cell.", "Formation energy: −1.203 eV per atom (−1.205).", "Volume: 32.30 Å³ per atom (32.30).", "Gap in HSE06: 0.38 eV (0.39).", "Gap in r²SCAN+rVV10: 0.05 eV (0.06).", "For the gap, VASP ran HSE06 on a coarse k-mesh. Its gap is corrected by the change in our DFT code's from that mesh to the ground state's, which is −0.01 eV."], "run_times": {"this_calculation": ["The learned potential PET-OMat, finite-difference Hessian to precondition DFT's relaxation, 2 runs (4 atoms): 8 to 10 s each on 4 vCPUs (AMD EPYC).", "Our DFT code, HSE06 single point with band energies (4 atoms, 32 k-points, bands at 2 k-points): 6 s on 16 vCPUs (Intel Xeon)."]}}, {"of": "a study of the band edges with spin–orbit coupling", "report": ["VASP calculated the crystal again in r²SCAN with spin–orbit coupling, self-consistently and with no atom moved. VASP's levels were taken at the k-points of our DFT code's edges. The bands without the coupling are our DFT code's.", "Band gap with the coupling: 0.10 eV, indirect, from the zone-boundary point k = (0, 0, 1) to a point near k = (0, 0.5, 0). Here k is in the reciprocal axes of the conventional cell.", "Without the coupling, neither edge is a threefold level that lies clear of the other bands, so no split-off energy is given.", "The crystal has an inversion, which with time reversal keeps every level twofold, so no band's spins are split."]}], "notes_on_the_results": {"notes": ["Spin–orbit coupling doesn't change the gap in r²SCAN on this structure, and so is taken not to change HSE06's.", "The remaining notes are on the crystal's structure and ground state.", "The crystal lies 92 meV per atom above another structure of this formula, one from the Materials Project in space group P-62m."]}, "run_times": {"this_property": ["Our DFT code, HSE06 single point with band energies (4 atoms, 144 k-points, bands at 3 k-points): 17 s on 16 vCPUs (Intel Xeon).", "Our DFT code, r²SCAN single point, 2 runs (4 atoms): 5 s (75 k-points) and 7 s (288 k-points) on 4 vCPUs (Intel Xeon).", "Our DFT code, r²SCAN single point with band energies, 2 runs (4 atoms, 192 k-points): 6 s (bands at 12 k-points) and 14 s (bands at 161 k-points) on 4 vCPUs (Intel Xeon).", "Our DFT code, r²SCAN+SOC single point with band energies (4 atoms, 144 k-points, with a search for the band edges over many further k-points): 5 s on 16 vCPUs (AMD EPYC).", "Together these used 8.0 vCPU-minutes.", "Of these, the runs added for a study of the band edges with spin–orbit coupling (methods run: r²SCAN, r²SCAN+SOC) used 3.5 vCPU-minutes.", "A calculation may also rest on runs that weren't added for it."]}}